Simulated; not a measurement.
{"formula": "Ni4Ge3Si", "space_group": "P2_1/m", "property": "vacancy", "of": {"defect": "Ge vacancy", "site": ["Ge", "2e", 0.3122, 0.25, 0.9554], "charge": 0}, "method": {"name": "r²SCAN supercell, relaxed in a fixed cell", "program": "dft", "known_error": "In 25 pure metals the vacancy's energy was 0.3 eV from the measured one on average and up to 1.1 eV off; no alloy or metallic compound was checked, and of magnetic compounds only two oxides, whose O vacancies were 0.3 and 0.9 eV too high."}, "notes": ["It is in a supercell of 96 atoms that repeats every 10.6 Å.", "An element's sites are numbered in the order in which the structure lists them."], "caution": "Some of these results are doubtful; see the notes after them.", "structure": {"cell": {"a": 5.28, "b": 3.406, "c": 11.514, "beta": 90.03}, "sites": [["Ni", "2e", 0.001, 0.25, 0.0984], ["Ni", "2e", 0.482, 0.25, 0.1567], ["Ni", "2e", 0.502, 0.25, 0.6577], ["Ni", "2e", 0.9933, 0.25, 0.5986], ["Ge", "2e", 0.3103, 0.25, 0.4579], ["Ge", "2e", 0.3122, 0.25, 0.9554], ["Ge", "2e", 0.8114, 0.25, 0.2903], ["Si", "2e", 0.8144, 0.25, 0.7921]], "relaxed_in": "r²SCAN", "starting_structure": "an ordered model of a disordered alloy, made by putting other elements into a structure from the Materials Project or the Crystallography Open Database and relaxing it with the learned potential PET-OMat"}, "values": {"formation_energy_with_its_atom_put_in_its_element_eV": 1.48, "the_same_with_no_atom_moved_eV": 1.8, "element_as": "Ge (space group Fd-3m)", "change_of_net_moment_muB": 0.0}, "ground_state": {"method": "r²SCAN", "program": "dft", "energy_above_hull_meV_per_atom": 21, "magnetic_order": "none"}, "notes_on_the_results": {"notes": ["Of the sites that DFT relaxed, the cheapest is Ge2.", "Relaxing moves the nearest atoms: 6 Ni by between 0.05 Å inwards and 0.07 Å outwards.", "A learned potential (PET-OMat) gave DFT its first guesses, and found no other low minimum by pushing the atoms around this vacancy. Also relaxed: Ge1, 0.06 eV higher (its largest move is Ge's 0.14 Å); Ge3 from its first guess, 0.22 eV higher (its largest move is Ge's 0.10 Å); Ge3 from a pushed guess, 0.75 eV higher (its largest move is Ni's 1.77 Å and its shortest new contact is Ni–Ni at 2.36 Å). Part of that comparison is only on the relaxation's coarser k-points.", "The crystal lies above a mixture that has elemental Ge, so Ge's chemical potential in it may be above the element's, which would raise the energy by as much."]}, "run_times": {"this_property": ["The learned potential PET-OMat, relaxations of a supercell with a vacancy (95 atoms, 3 defect positions): 76 s on 16 vCPUs (Intel Xeon).", "r²SCAN relaxation in a fixed cell, 6 runs (3×3×3 k-mesh): from 2.9 min (95 atoms, 4 steps) to 9.0 min (95 atoms, 8 steps) on 16 vCPUs (AMD EPYC), summing to 27 min.", "r²SCAN single point, 16 runs: from 29 s (16 atoms, 720 k-points) to 12 min (95 atoms, 120 k-points) on 16 vCPUs (AMD EPYC), summing to 85 min.", "r²SCAN single point (16 atoms, 162 k-points): 22 s on 4 vCPUs (AMD EPYC).", "Together these used 30 vCPU-hours.", "Its runs, timed or not, include those on the perfect crystal, but not any shared ones behind its element's energy."]}}